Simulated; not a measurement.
{"formula": "Ca2MgIr3Ge4", "space_group": "P-4m2", "property": "orbital make-up of the electronic states", "method": {"name": "r²SCAN, with Löwdin's projections of the states", "program": "our DFT code", "known_error": "In our tests on 61 crystals, our DFT code and VASP agreed within 0.05 eV on a centre and 1 point on a share nine times in ten, but another choice of orbitals often changes a share by 10 to 60% of itself, and typically moves a centre by 0.1 eV, or by 0.3 for an early metal's d and 0.7 for a metal's p."}, "notes": ["Our DFT code projects the states on free atoms' orbitals, made orthogonal by Löwdin's method, and our own script averages over energy, so counts and shares are approximate.", "A shell's centre is the mean energy of the middle 80% of its filled states, over all its element's atoms, and its marks are the means around their 10% and 90% points. Its count includes its share of the bonds, so a formally empty shell has one too.", "Energies are from the Fermi level, and states are counted down to −12 eV, or −17 for Ge 4s and Ge 4p. A shell may have gaps between its marks, so its centre is a mean and needn't be a level. Weight in a distant band can pull a mark far out, and the centre too.", "Densities of states are of both spins, and are converged to about 5%, except beside narrow peaks and in dips. Those at the Fermi level are averaged over about 0.1 eV, so beside a steep edge they take in its tail.", "The rest of the states lies in shells that aren't named, such as most elements' outer s, or in no orbital, as between the atoms. Most metals' empty p shells aren't projected on, so their neighbours' counts and shares take in part of that weight.", "The empty d shell of Ca is projected on for the shares, and not for the counts.", "The d shell of Ca is wide enough to take in part of the neighbours' states, so its weight at the Fermi level can be too high.", "These states are calculated without spin–orbit coupling, which would split Ir 5d."], "structure": {"cell": {"a": 4.199, "c": 10.564}, "sites": [["Ca", "2g", 0, 0.5, 0.2587], ["Mg", "1a", 0, 0, 0], ["Ir", "1b", 0.5, 0.5, 0], ["Ir", "2g", 0, 0.5, 0.6239], ["Ge", "1c", 0.5, 0.5, 0.5], ["Ge", "1d", 0, 0, 0.5], ["Ge", "2g", 0, 0.5, 0.8554]], "relaxed_in": "r²SCAN", "starting_structure": "a calculated one from the Alexandria database"}, "values": {"filled_shells": {"Ir 5d": {"electrons_per_atom": 8.2, "centre_eV": -2.92, "lower_mark_eV": -5.1, "upper_mark_eV": -1.1}, "Ge 4s": {"electrons_per_atom": 1.5, "centre_eV": -9.24, "lower_mark_eV": -11.1, "upper_mark_eV": -4.2}, "Ge 4p": {"electrons_per_atom": 3.1, "centre_eV": -3.56, "lower_mark_eV": -6.3, "upper_mark_eV": -0.6}}, "states_at_the_fermi_level_per_eV_per_atom": 0.53, "mean_states_per_eV_per_atom_in_ranges_from_the_fermi_level": {"−1.5 to 0 eV": 0.51, "−0.3 to 0 eV": 0.49, "0 to 0.3 eV": 0.49, "0 to 1.5 eV": 0.4}, "shares_at_the_fermi_level_percent": {"Ge 4p": 37, "Ir 5d": 36, "Ca 3d": 16, "Ge 4s": 3, "the rest": 8}, "states_at_the_fermi_level_per_eV_per_atom_of_its_element": {"Ca 3d": 0.42, "Ir 5d": 0.64, "Ge 4s": 0.034, "Ge 4p": 0.49}}, "ground_state": {"method": "r²SCAN", "program": "our DFT code", "energy_above_hull_meV_per_atom": 94, "magnetic_order": "none"}, "repeats": [{"of": "the analysis of the shells", "report": ["Our own script projected VASP's r²SCAN states of our DFT code's structure on free atoms' orbitals, made orthogonal by Löwdin's method, so counts and shares are approximate.", "Filled states per atom, of the shells that this analysis covers, with their centre, and in brackets their mean energies around the 10% and the 90% mark: Ir 5d, 8.2 electrons at −2.91 eV (−5.16 to −1.13); Ge 4s, 1.5 electrons at −9.22 eV (−11.09 to −4.11); Ge 4p, 3.2 electrons at −3.56 eV (−6.34 to −0.63).", "Energies are from the Fermi level, and states are counted down to −12 eV, or −17 for Ge 4s and Ge 4p. A shell may have gaps between its marks, and a little weight in a distant band can pull either one far out."]}, {"of": "the analysis of the Fermi level", "report": ["Our own script projected VASP's r²SCAN states of our DFT code's structure on free atoms' orbitals, made orthogonal by Löwdin's method, so counts and shares are approximate.", "States at the Fermi level, per eV and per atom of each element: Ca 3d 0.422, Ir 5d 0.635, Ge 4s 0.034 and Ge 4p 0.487. So the states there are 16% Ca 3d, 36% Ir 5d, 3% Ge 4s, 37% Ge 4p and 8% in other orbitals. The d shell of Ca is wide enough to take in part of its neighbours' states, so its share can be too high.", "All the states, of both spins, per eV and atom: 0.526 at the Fermi level. Below it they average 0.492 over 0.3 eV and 0.512 over 1.5 eV, and above it 0.492 and 0.399.", "Within 1.5 eV of the Fermi level, and averaged over about 0.1 eV, that density is highest (0.57) at −1.35 eV. It is lowest (0.23) at the upper end of that range."]}], "notes_on_the_results": {"notes": ["Within 1.5 eV of the Fermi level the density of states, per eV and atom and averaged over about 0.1 eV, is highest (0.56) at −1.35 eV. Within 1.5 eV of the Fermi level it is lowest (0.23) at the upper end of that range."]}, "run_times": {"this_property": ["Our DFT code, r²SCAN single point with density of states, 2 runs (10 atoms, 324 k-points, 1,792-point k-mesh for the density of states): 27 to 50 s each on 16 vCPUs.", "Of these, the runs added for the analysis of the shells (methods run: r²SCAN) used 13 vCPU-minutes.", "Of these, the runs added for the analysis of the Fermi level (methods run: r²SCAN) used 7.2 vCPU-minutes.", "A calculation may also rest on runs that weren't added for it."]}}